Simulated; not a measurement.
{"formula": "K3Ta2AsS11", "space_group": "Cc", "property": "band gap under pressure", "method": {"name": "r²SCAN, from cells of slightly less and more volume with the shape and atoms relaxed, at 0 K", "program": "dft", "known_error": "In our tests of r²SCAN on nine mostly stiff crystals without moments, the gap's dE/d ln V was on average 1.0 eV from the measured one and its dE/dP 7 meV per GPa, though a soft crystal's error per GPa can be many times that."}, "notes": ["The slopes leave out spin–orbit coupling, which can change them.", "The remaining notes are on the crystal's structure and ground state.", "The gap in r²SCAN is typically 20 to 30% too narrow, by our tests."], "caution": "Some of these results are doubtful; see the notes after them.", "values": {"gap_slope_with_pressure_meV_per_GPa": -27.7, "gap_slope_with_log_volume_eV": 0.46, "least_direct_gap_slope_with_log_volume_eV": 0.41, "hydrostatic_bulk_modulus_GPa": 16.4}, "structure": {"cell": {"a": 14.444, "b": 12.679, "c": 9.607, "beta": 99.81}, "sites": [["K", "4a", 0, 0.0661, 0], ["K", "4a", 0.1236, 0.413, 0.7592], ["K", "4a", 0.2455, 0.0709, 0.6598], ["Ta", "4a", 0.1998, 0.23, 0.2801], ["Ta", "4a", 0.3892, 0.2914, 0.098], ["As", "4a", 0.4626, 0.1496, 0.8344], ["S", "4a", 0.0368, 0.1667, 0.6865], ["S", "4a", 0.0974, 0.3024, 0.0721], ["S", "4a", 0.1176, 0.3488, 0.4263], ["S", "4a", 0.1327, 0.0803, 0.3324], ["S", "4a", 0.2048, 0.2047, 0.0263], ["S", "4a", 0.3028, 0.4562, 0.0386], ["S", "4a", 0.3077, 0.4066, 0.2444], ["S", "4a", 0.3315, 0.2506, 0.4795], ["S", "4a", 0.3668, 0.1666, 0.3103], ["S", "4a", 0.4001, 0.3104, 0.844], ["S", "4a", 0.4066, 0.0993, 0.0324]], "relaxed_in": "r²SCAN", "starting_structure": "a measured one from the Crystallography Open Database"}, "ground_state": {"method": "r²SCAN", "program": "dft", "energy_above_hull_meV_per_atom": 0, "band_gap_eV": 2.13, "band_gap_with_spin_orbit_eV": 2.11, "magnetic_order": "none"}, "notes_on_the_results": {"notes": ["With 2% less and more volume (steps of 0.02 in ln V), and the shape and atoms relaxed, the pressure changes by +0.35 and −0.30 GPa, which is a bulk modulus of 16.4 GPa. Each 1% of volume changes a by 0.18%, b by 0.48% and c by 0.30%, and the angles too.", "The r²SCAN gap changes by −9 meV when squeezed and by +9 meV when stretched, so dE/d ln V is 0.46 eV and dE/dP is −27.7 meV per GPa.", "The least direct gap changes by −8 meV when squeezed and by +8 meV when stretched, so its dE/d ln V is 0.41 eV and its dE/dP is −24.9 meV per GPa.", "A slope of under 1 eV in the volume is within the method's error, so even its sign is unsure.", "The remaining notes are on the crystal's structure and ground state.", "Its volume ends 5% larger than in the measured structure from which it began, which is beyond the usual error."]}, "run_times": {"this_property": ["r²SCAN relaxation in a fixed cell, 9 runs (34 atoms, 48 k-points): from 44 s (3 steps) to 1.9 min (7 steps) on 16 vCPUs, summing to 12 min.", "r²SCAN single point with band energies, 3 runs (34 atoms, 12 k-points, bands at 39 k-points): 33 to 39 s each on 16 vCPUs (AMD EPYC), summing to 1.8 min.", "Together these used 3.7 vCPU-hours."]}}